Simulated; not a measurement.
{"formula": "SrTiTeO6", "space_group": "P312", "property": "Raman spectrum", "method": {"name": "harmonic modes at Γ, from force constants, Born charges and Raman tensors by perturbation theory in r²SCAN, with Placzek's formula for a powder's areas at 532 nm and 300 K, off resonance", "program": "The DFT code, with our own scripts for the modes, their symmetries and their areas", "known_error": "In our tests on 40 insulators, half of 110 measured Raman lines were met within 1.4%, and nine in ten within 7%; the line of largest area was the one that is measured strongest in 8 of 10 crystals (whose spectra we took from memory), and no efficiency was set against a measured one."}, "notes": ["Strongest means of largest area. Widths aren't calculated, and a narrow line may stand taller.", "Only a few kinds of bond are examined in naming a mode's motion, so it may also stretch others.", "Stability away from Γ wasn't calculated.", "The values leave out spin–orbit coupling.", "The remaining notes are on the crystal's structure and ground state.", "In a wide-gap oxide of Ti, V, Nb, Ta, Mo or W, the gap in r²SCAN is typically 0 to 15% below the measured edge of absorption, by our tests."], "values": {"lines_allowed_by_symmetry": 11, "strongest_line_cm-1": 696, "strongest_line_percent_of_area": 46, "strongest_line_efficiency_1e-9_per_cm_per_sr": 350, "total_efficiency_1e-9_per_cm_per_sr": 760, "lines": [{"frequency_cm-1": 127, "symmetry": "E", "area_percent_of_strongest": 2, "kinetic_energy_and_motion": "Sr 75%"}, {"frequency_cm-1": 213, "symmetry": "E", "area_percent_of_strongest": 11, "kinetic_energy_and_motion": "O 99%"}, {"frequency_cm-1": 303, "symmetry": "A1", "area_percent_of_strongest": 7, "kinetic_energy_and_motion": "O 100%"}, {"frequency_cm-1": 316, "symmetry": "E", "area_percent_of_strongest": 13, "kinetic_energy_and_motion": "O 79%"}, {"frequency_cm-1": 365, "symmetry": "E", "area_percent_of_strongest": 5, "kinetic_energy_and_motion": "Ti 62%, Te 22%, O 16%"}, {"frequency_cm-1": 433, "symmetry": "E", "area_percent_of_strongest": 16, "kinetic_energy_and_motion": "O 89%; stretches Ti–O"}, {"frequency_cm-1": 495, "symmetry": "E", "area_percent_of_strongest": 27, "kinetic_energy_and_motion": "O 93%; stretches Ti–O"}, {"frequency_cm-1": 573, "symmetry": "E", "area_percent_of_strongest": 4, "kinetic_energy_and_motion": "O 96%; stretches Te–O"}, {"frequency_cm-1": 662, "symmetry": "A1", "area_percent_of_strongest": 27, "kinetic_energy_and_motion": "O 100%; stretches Ti–O"}, {"frequency_cm-1": 680, "symmetry": "E", "area_percent_of_strongest": 5, "kinetic_energy_and_motion": "O 93%; stretches Te–O"}, {"frequency_cm-1": 696, "symmetry": "A1", "area_percent_of_strongest": 100, "kinetic_energy_and_motion": "O 100%; stretches Te–O"}], "optical_modes_by_where_symmetry_allows_them": {"Raman": "3A1", "infrared": "5A2", "Raman and infrared": "8E"}, "mean_electronic_permittivity": 3.74}, "structure": {"cell": {"a": 5.198, "c": 5.355}, "sites": [["Sr", "1a", 0, 0, 0], ["Ti", "1d", "1/3", "2/3", 0.5], ["Te", "1f", "2/3", "1/3", 0.5], ["O", "6l", 0.3852, 0.006, 0.7019]], "relaxed_in": "r²SCAN", "starting_structure": "a calculated one, made by putting other elements into a structure from the Materials Project or the Crystallography Open Database and relaxing it with the learned potential PET-OMat"}, "ground_state": {"method": "r²SCAN", "program": "dft", "energy_above_hull_meV_per_atom": 0, "magnetic_order": "none"}, "notes_on_the_results": {"notes": ["In the vibration at 696 cm⁻¹, with the largest move of an atom taken as 0.1 Å, the first-order changes of length include +0.10 Å for Te–O (1.93 Å long), −0.02 Å for Ti–O (1.97 Å long) and −0.06 Å for Sr–O (2.55 Å long).", "Polar modes are given at their transverse frequencies, with only the Raman area that is scattered within about 15 cm⁻¹ of those. Their longitudinal and oblique waves scatter at other frequencies, up to 736 cm⁻¹, and are left out of the lines, the total and the shares."]}, "run_times": {"this_property": ["r²SCAN DFPT Γ-point phonons, permittivity and Born charges with their ground state (9 atoms, 81 k-points, further k-points of its own for the field's response): 16 s on 16 vCPUs (AMD EPYC).", "r²SCAN DFPT Raman tensors and χ⁽²⁾ with their ground state (9 atoms, 3×3×3 k-mesh, 4×4×4 k-mesh for the density and further k-points of its own for the field's response): 32 s on 16 vCPUs (AMD EPYC).", "Together these used 13 vCPU-minutes."]}}